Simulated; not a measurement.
{"formula": "Y3MgNi2", "space_group": "P4/mmm", "property": "orbital make-up of the electronic states", "method": {"name": "r²SCAN, with Löwdin's projections of the states", "program": "our DFT code", "known_error": "In our tests on 61 crystals, our DFT code and VASP agreed within 0.05 eV on a centre and 1 point on a share nine times in ten, but another choice of orbitals often changes a share by 10 to 60% of itself, and typically moves a centre by 0.1 eV, or by 0.3 for an early metal's d and 0.7 for a metal's p."}, "notes": ["Our DFT code projects the states on free atoms' orbitals, made orthogonal by Löwdin's method, and our own script averages over energy, so counts and shares are approximate.", "A shell's centre is the mean energy of the middle 80% of its filled states, over all its element's atoms, and its marks are the means around their 10% and 90% points. Its count includes its share of the bonds, so a formally empty shell has one too.", "Energies are from the Fermi level, and states are counted down to −12 eV, or −17 for Y 4d. A shell may have gaps between its marks, so its centre is a mean and needn't be a level. Weight in a distant band can pull a mark far out, and the centre too.", "Densities of states are of both spins, and are converged to about 5%, except beside narrow peaks and in dips. Those at the Fermi level are averaged over about 0.1 eV, so beside a steep edge they take in its tail.", "The rest of the states lies in shells that aren't named, such as most elements' outer s, or in no orbital, as between the atoms. Most metals' empty p shells aren't projected on, so their neighbours' counts and shares take in part of that weight.", "The d shell of Y is wide enough to take in part of the neighbours' states, so its weight in the filled states and at the Fermi level can be too high."], "structure": {"cell": {"a": 3.401, "c": 11.487}, "sites": [["Y", "1a", 0, 0, 0], ["Y", "2g", 0, 0, 0.2877], ["Mg", "1d", 0.5, 0.5, 0.5], ["Ni", "2h", 0.5, 0.5, 0.1503]], "relaxed_in": "r²SCAN", "starting_structure": "a calculated one from the Alexandria database"}, "values": {"filled_shells": {"Y 4d": {"electrons_per_atom": 2.3, "centre_eV": -1.87, "lower_mark_eV": -3.5, "upper_mark_eV": -0.3}, "Ni 3d": {"electrons_per_atom": 8.9, "centre_eV": -1.82, "lower_mark_eV": -2.4, "upper_mark_eV": -1.0}}, "states_at_the_fermi_level_per_eV_per_atom": 0.76, "mean_states_per_eV_per_atom_in_ranges_from_the_fermi_level": {"−1.5 to 0 eV": 0.79, "−0.3 to 0 eV": 0.79, "0 to 0.3 eV": 0.71, "0 to 1.5 eV": 0.88}, "shares_at_the_fermi_level_percent": {"Y 4d": 48, "Ni 3d": 25, "the rest": 27}, "states_at_the_fermi_level_per_eV_per_atom_of_its_element": {"Y 4d": 0.73, "Ni 3d": 0.57}}, "ground_state": {"method": "r²SCAN", "program": "our DFT code", "energy_above_hull_meV_per_atom": 47, "magnetic_order": "none"}, "notes_on_the_results": {"notes": ["Within 1.5 eV of the Fermi level the density of states, per eV and atom and averaged over about 0.1 eV, is highest (2.56) at the lower end of that range. Within 1.5 eV of the Fermi level it is lowest (0.43) at −1.05 eV."]}, "run_times": {"this_property": ["Our DFT code, r²SCAN single point with density of states (6 atoms, 300 k-points, 2,166-point k-mesh for the density of states): 28 s on 4 vCPUs (AMD EPYC)."]}}